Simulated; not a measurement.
{"formula": "CaSiTeO6", "space_group": "P312", "property": "band gap", "method": {"name": "HSE06, without phonons or spin–orbit coupling, but for the values that name the coupling", "program": "dft"}, "notes": ["HSE06's band edges were sought on its k-mesh, at points where the ground state's bands lie at or near their edges, and where its own levels pointed to a narrower gap. So a place that symmetry doesn't fix is usually taken from those bands, and is only rough.", "The change that spin–orbit coupling makes to the gap is from HSE06 made self-consistent with it.", "Coordinates of k are in the reciprocal axes of the conventional cell."], "values": {"band_gap_eV": 5.47, "gap_type": "indirect", "valence_top_at": "near k = (0.67, −0.33, 0.22)", "conduction_bottom_at": "Γ", "least_direct_gap_eV": 5.73, "least_direct_gap_at": "Γ", "band_gap_with_spin_orbit_eV": 5.47, "least_direct_gap_with_spin_orbit_eV": 5.73}, "structure": {"cell": {"a": 4.921, "c": 5.077}, "sites": [["Ca", "1a", 0, 0, 0], ["Si", "1d", "1/3", "2/3", 0.5], ["Te", "1f", "2/3", "1/3", 0.5], ["O", "6l", 0.019, 0.3848, 0.7034]], "relaxed_in": "r²SCAN", "starting_structure": "a calculated one, made by putting other elements into a structure from the Materials Project or the Crystallography Open Database and relaxing it with the learned potential PET-OMat"}, "ground_state": {"method": "r²SCAN", "program": "dft", "energy_above_hull_meV_per_atom": 10, "band_gap_eV": 4.29, "band_gap_with_spin_orbit_eV": 4.29, "magnetic_order": "none"}, "notes_on_the_results": {"on_the_method": {"known_error": "In our tests on crystals other than halides to which it gave 4 to 6 eV, HSE06 missed 14 measured band gaps by 0.4 eV on average, nearly always too narrow, and 28 edges of absorption by as much, either way."}}, "run_times": {"this_property": ["HSE06 single point with band energies, 2 runs (9 atoms, 4×4×4 k-mesh): 14 s (bands at 1 k-point) and 27 s (bands at 4 k-points) on 16 vCPUs (AMD EPYC).", "HSE06+SOC single point with band energies (9 atoms, 4×4×4 k-mesh, bands at 1 k-point): 2.1 min on 16 vCPUs (AMD EPYC).", "Together these used 45 vCPU-minutes."]}}